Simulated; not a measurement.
{"formula": "CoRu2Ir3", "space_group": "P2_1/m", "property": "Mössbauer parameters", "of": {"nucleus": "193Ir"}, "method": {"name": "r²SCAN", "program": "dft", "known_error": "These runs use the DFT code's usual PAW data, as the ground state did."}, "notes": ["The hyperfine field rests on the calculated magnetic order, leaves out its orbital and dipolar parts, which can be as large, and isn't given as a value. It has hardly been tested at this nucleus, and may be several times off.", "Spin–orbit coupling is left out, which can move the gradients at and beside Ir. In our tests it moved some heavy elements' by next to nothing, and Bi's in Bi₂Se₃ by over half.", "The gradients are those of the magnetic state, whose order, uneven filling of the orbitals or slight distortion can give a site a gradient or an asymmetry that the structure's symmetry forbids.", "The remaining notes are on the crystal's structure and ground state.", "r²SCAN puts the magnetic metals Cr, Fe and Co too low in energy beside many of their compounds, so one that has been made can seem unstable, most of all where that element is among its competing phases.", "r²SCAN can give a metal moments that are too large, or that the real one lacks, and can choose the wrong order."], "structure": {"cell": {"a": 5.351, "b": 3.765, "c": 8.023, "beta": 90.23}, "sites": [["Co", "2e", 0.1261, 0.25, 0.2519], ["Ru", "2e", 0.1203, 0.25, 0.5834], ["Ru", "2e", 0.6244, 0.25, 0.9203], ["Ir", "2e", 0.1211, 0.25, 0.9139], ["Ir", "2e", 0.6241, 0.25, 0.2483], ["Ir", "2e", 0.6314, 0.25, 0.5831]], "relaxed_in": "r²SCAN", "starting_structure": "a calculated one from the Alexandria database"}, "values": {"sites": {"Ir1": {"isomer_shift_mm_per_s": 0.79, "quadrupole_splitting_mm_per_s": 0.91, "Vzz_1e21_V_per_m2": 5.81, "asymmetry": 0.26, "Vzz_axis": "at 27° to its shortest bond (to Ru)", "contact_hyperfine_field_T": null}, "Ir2": {"isomer_shift_mm_per_s": 0.71, "quadrupole_splitting_mm_per_s": 0.32, "Vzz_1e21_V_per_m2": 2.02, "asymmetry": 0.46, "Vzz_axis": "at 45° to its shortest bond (to Ru)", "contact_hyperfine_field_T": null}, "Ir3": {"isomer_shift_mm_per_s": 0.74, "quadrupole_splitting_mm_per_s": -0.69, "Vzz_1e21_V_per_m2": -4.41, "asymmetry": 0.25, "Vzz_axis": "at 42° to its shortest bond (to Ru)", "contact_hyperfine_field_T": null}}, "mean_isomer_shift_mm_per_s": 0.75}, "ground_state": {"method": "r²SCAN", "program": "dft", "energy_above_hull_meV_per_atom": 68, "magnetic_order": "antiferromagnetic"}, "notes_on_the_results": {"notes": ["The parameters are for atoms at rest. Velocities are for the γ ray of 73 keV. The splitting has the sign of eQVzz, for the ground level's tabulated quadrupole moment Q of +751 mb (Stone, IAEA, INDC(NDS)-0833, 2021). A site's number counts its element's sites in the structure's order.", "At Ir1 the calculation gives a contact hyperfine field of size 3.7 T.", "At Ir2 the calculation gives a contact hyperfine field of size 3.1 T.", "At Ir3 the calculation gives a contact hyperfine field of size 18.3 T.", "By Löwdin's projections in the DFT code, Ir1's d orbitals hold 7.86 electrons, and dxy + dx²−y² − (dxz + dyz)/2 − dz² is −0.02, with z along the axis of Vzz; Ir2's d orbitals hold 7.87 electrons, and dxy + dx²−y² − (dxz + dyz)/2 − dz² is −0.02, with z along the axis of Vzz; Ir3's d orbitals hold 7.84 electrons, and dxy + dx²−y² − (dxz + dyz)/2 − dz² is +0.02, with z along the axis of Vzz. These counts move charge from anions to cations, so they compare only between sites with like neighbours, and to about 0.03 electron. A positive imbalance makes Vzz more positive, but uneven p orbitals, which aren't counted, often outweigh it.", "The isomer shift is against Ir metal, from the density at the nucleus by a straight line that is fitted to the measured shifts of 7 sites. So few sites make the known error itself unsure, and five of them are complex ions, which we calculated in salts of our own choice."]}, "run_times": {"this_property": ["r²SCAN single point with electric field gradients (24 atoms, 576 k-points, spin-polarised): 8.3 min on 16 vCPUs (Intel Xeon).", "r²SCAN single point with electric field gradients on a coarser k-mesh as a check (24 atoms, 280 k-points, spin-polarised): 3.1 min on 16 vCPUs (Intel Xeon).", "r²SCAN single point (24 atoms, 280 k-points, spin-polarised): 2.7 min on 16 vCPUs (AMD EPYC).", "Together these used 3.8 vCPU-hours."]}}